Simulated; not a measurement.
{"formula": "LaBr3", "space_group": "P6_3/m", "property": "relaxed structure and ground state", "method": {"name": "PBEsol", "program": "VASP 6.6.1", "in_general": "The crystal is relaxed with density functional theory in VASP, a plane-wave PAW code, using PBEsol, a GGA functional, with spin. DFT starts from a learned potential's guess (PET-MAD or PET-OMat) where that lies near the starting structure, and from the starting structure too where the guess goes far. A few collinear magnetic orders are tried wherever a moment survives, and the relaxation keeps the starting symmetry unless such an order lowers it. All this is at 0 K, for perfectly ordered crystals, without zero-point energy, spin–orbit coupling, a Hubbard U or long-range dispersion forces. VASP gives the energies, forces and stresses, and our own optimiser moves the atoms and the cell, with the stress corrected for the finite cutoff."}, "structure": {"cell": {"a": 7.923, "c": 4.449}, "sites": [["La", "2c", "1/3", "2/3", 0.25], ["Br", "6h", 0.3858, 0.0859, 0.25]], "relaxed_in": "PBEsol", "starting_structure": "a measured one from the Crystallography Open Database", "before_relaxation": {"space_group": "P6_3/m", "cell": {"a": 7.965, "c": 4.512}, "sites": [["La", "2c", "1/3", "2/3", 0.25], ["Br", "6h", 0.3851, 0.0863, 0.25]]}}, "values": {"volume_Å3_per_atom": 30.23, "density_g_per_cm3": 5.2, "formation_energy_eV_per_atom": -2.035, "band_gap_eV": 3.16, "least_direct_gap_eV": 3.16, "magnetic_order": "none"}, "measured": ["Measured at an unlisted temperature: a = 7.965 Å and c = 4.512 Å (Krämer et al., Zeitschrift für anorganische und allgemeine Chemie 575, 61, 1989; COD 1540318). The relaxed volume is 2.4% smaller. In the measured cell, the relaxed fractional coordinates put every atom within 0.01 Å of its measured place."], "notes_on_the_results": {"notes": ["Relaxed LaBr₃: space group P6_3/m, 8 atoms in the primitive cell, 30.23 Å³ per atom, 5.20 g/cm³", "Neighbours: La has 9 Br (6 at 3.06 and 3 at 3.13 Å) [LaBr₉ tricapped trigonal prism]. Br has 3 La (2 at 3.06 and 1 at 3.13 Å).", "Formation energy: −2.035 eV per atom, from double hcp La (space group P6_3/mmc) and solid Br₂ (space group Cmce).", "Magnetism: no moments survive from a start with parallel spins.", "Band gap (PBEsol): 3.16 eV, direct, at Γ."]}, "run_times": {"this_calculation": ["VASP, PBEsol single point, 2 runs (8 atoms): 16 s (36 k-points, spin-polarised, light settings) and 35 s (112 k-points) on 16 vCPUs (AMD EPYC).", "The learned potential PET-OMat, finite-difference Hessian to precondition DFT's relaxation (8 atoms): 9 s on 4 vCPUs (AMD EPYC).", "VASP, PBEsol relaxation (8 atoms, 36 k-points, 4 steps): 49 s on 16 vCPUs (Intel Xeon).", "VASP, PBEsol single point with band energies (8 atoms, 45 k-points, bands at 65 k-points): 47 s on 16 vCPUs (AMD EPYC).", "Together these used 40 vCPU-minutes."]}}